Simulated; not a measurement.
{"formula": "SrCu2SiS4", "space_group": "I-42m", "property": "Raman spectrum", "method": {"name": "harmonic modes at Γ, from force constants, Born charges and Raman tensors by perturbation theory in r²SCAN, with Placzek's formula for a powder's areas at 532 nm and 300 K, off resonance", "program": "The DFT code, with our own scripts for the modes, their symmetries and their areas", "known_error": "In our tests on 40 insulators, half of 110 measured Raman lines were met within 1.4%, and nine in ten within 7%; the line of largest area was the one that is measured strongest in 8 of 10 crystals (whose spectra we took from memory), and no efficiency was set against a measured one."}, "notes": ["Strongest means of largest area. Widths aren't calculated, and a narrow line may stand taller.", "Only a few kinds of bond are examined in naming a mode's motion, so it may also stretch others.", "Copper's filled 3d levels lie too high in r²SCAN, which often makes the gap far too narrow, so the electrons' response may be several times too large.", "Stability away from Γ wasn't calculated.", "The remaining notes are on the crystal's structure and ground state.", "r²SCAN puts Cu's and Ag's filled d levels too high, so such a compound's gap is typically 0.6 to 1.1 eV too narrow, and can close."], "caution": "Some of these results are doubtful; see the notes after them.", "values": {"lines_allowed_by_symmetry": 14, "strongest_line_cm-1": 406, "strongest_line_percent_of_area": 37, "strongest_line_efficiency_1e-9_per_cm_per_sr": 1300, "total_efficiency_1e-9_per_cm_per_sr": 3400, "lines": [{"frequency_cm-1": 57, "symmetry": "B1", "area_percent_of_strongest": 4, "kinetic_energy_and_motion": "Cu 100%"}, {"frequency_cm-1": 69, "symmetry": "E", "area_percent_of_strongest": 2, "kinetic_energy_and_motion": "Sr 40%, Cu 36%, S 24%"}, {"frequency_cm-1": 87, "symmetry": "B2", "area_percent_of_strongest": 4, "kinetic_energy_and_motion": "Sr 57%, Cu 41%"}, {"frequency_cm-1": 99, "symmetry": "E", "area_percent_of_strongest": 3, "kinetic_energy_and_motion": "Cu 93%"}, {"frequency_cm-1": 134, "symmetry": "B2", "area_percent_of_strongest": 8, "kinetic_energy_and_motion": "S 47%, Cu 25%, Sr 17%; shifts SiS₄ groups"}, {"frequency_cm-1": 162, "symmetry": "E", "area_percent_of_strongest": 8, "kinetic_energy_and_motion": "S 42%, Cu 25%, Sr 17%; stretches Cu–S"}, {"frequency_cm-1": 196, "symmetry": "E", "area_percent_of_strongest": "<1", "kinetic_energy_and_motion": "S 75%, Sr 19%; turns SiS₄ groups"}, {"frequency_cm-1": 216, "symmetry": "A1", "area_percent_of_strongest": 23, "kinetic_energy_and_motion": "S 100%; bends SiS₄ groups"}, {"frequency_cm-1": 233, "symmetry": "B1", "area_percent_of_strongest": 37, "kinetic_energy_and_motion": "S 100%; bends SiS₄ groups"}, {"frequency_cm-1": 275, "symmetry": "E", "area_percent_of_strongest": 75, "kinetic_energy_and_motion": "S 78%, Si 17%; bends SiS₄ groups"}, {"frequency_cm-1": 289, "symmetry": "B2", "area_percent_of_strongest": 5, "kinetic_energy_and_motion": "S 76%, Si 22%; bends SiS₄ groups"}, {"frequency_cm-1": 406, "symmetry": "A1", "area_percent_of_strongest": 100, "kinetic_energy_and_motion": "S 100%; stretches Si–S symmetrically"}, {"frequency_cm-1": 518, "symmetry": "B2", "area_percent_of_strongest": "<1", "kinetic_energy_and_motion": "Si 60%, S 40%; stretches Si–S antisymmetrically"}, {"frequency_cm-1": 521, "symmetry": "E", "area_percent_of_strongest": "<1", "kinetic_energy_and_motion": "Si 57%, S 43%; stretches Si–S antisymmetrically"}], "optical_modes_by_where_symmetry_allows_them": {"Raman": "2A1 + 2B1", "Raman and infrared": "4B2 + 6E", "neither Raman nor infrared": "A2"}, "mean_electronic_permittivity": 6.3}, "structure": {"cell": {"a": 6.21, "c": 8.189}, "sites": [["Sr", "2a", 0, 0, 0], ["Cu", "4d", 0, 0.5, 0.25], ["Si", "2b", 0, 0, 0.5], ["S", "8i", 0.1953, 0.1953, 0.3467]], "relaxed_in": "r²SCAN", "starting_structure": "a calculated one from the Alexandria database"}, "ground_state": {"method": "r²SCAN", "program": "dft", "energy_above_hull_meV_per_atom": 31, "magnetic_order": "none"}, "notes_on_the_results": {"notes": ["The line at 275 cm⁻¹ is 75% as strong as the strongest, so the calculation's error could make them change places.", "In the vibration at 406 cm⁻¹, with the largest move of an atom taken as 0.1 Å, the first-order changes of length include +0.10 Å for Si–S (2.13 Å long), −0.04 Å for Cu–S (2.38 Å long) and −0.05 to 0.00 Å for Sr–S (2.96 to 3.32 Å long, and changing most at 2.96).", "With a least direct gap of only 1.72 eV in r²SCAN, the Raman strengths are rough, and in our test a gap of 1.2 eV gave ZnO the wrong strongest line. They grow fast as a gap narrows, so any error in the gap shows in them, and a laser of 2.33 eV that is near the real gap, or above it, gives other strengths, by resonance.", "Polar modes are given at their transverse frequencies, with only the Raman area that is scattered within about 15 cm⁻¹ of those. Their longitudinal and oblique waves scatter at other frequencies, up to 552 cm⁻¹, and are left out of the lines, the total and the shares."]}, "run_times": {"this_property": ["r²SCAN DFPT Γ-point phonons, permittivity and Born charges with their ground state (8 atoms, 5×5×5 k-mesh, further k-points of its own for the field's response): 23 s on 16 vCPUs (AMD EPYC).", "r²SCAN DFPT Raman tensors and χ⁽²⁾ with their ground state (8 atoms, 4×4×4 k-mesh, 6×6×6 k-mesh for the density and further k-points of its own for the field's response): 66 s on 16 vCPUs (AMD EPYC).", "Together these used 24 vCPU-minutes."]}}